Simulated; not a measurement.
{"formula": "HfRh3", "space_group": "Pm-3m", "property": "sound speeds, the Debye temperature, and rough estimates of the thermal conductivity", "method": {"name": "Christoffel's equation for sound, starting from the crystal as relaxed in revPBE+D3", "program": "dft", "run_in": "revPBE+D3", "by_quantity": ["Debye temperature, longitudinal speed of sound, transverse speed of sound: revPBE+D3, from the elastic constants"], "in_general": "The elastic constants, from strained cells in the ground state's own method, give the speeds and the Debye temperature. Cahill's model gives the conductivity of a glass, and Slack's formula a rough one for the crystal, with no scattering calculated and the anharmonicity guessed from Poisson's ratio. In our test on 51 measured crystals, with r²SCAN's elastic constants, Slack's was typically off by a factor of 2.6, either way. The ground state's own program gives the stresses. Our own scripts fit the elastic constants to them, and apply the published formulas."}, "values": {"longitudinal_sound_speed_of_a_polycrystal_in_km/s": 5.54, "shear_sound_speed_of_a_polycrystal_in_km/s": 3.12, "Debye_mean_of_the_sound_speeds_in_km/s": 3.44, "highest_sound_speed_in_any_direction_in_km/s": 5.9, "lowest_sound_speed_in_any_direction_in_km/s": 2.53, "acoustic_impedance_of_a_polycrystal_in_MRayl": 76.0, "Debye_temperature_from_the_elastic_constants_in_K": 417, "least_lattice_thermal_conductivity_at_300_K_by_Cahill's_model_in_W/(m_K)": 0.96, "lattice_thermal_conductivity_at_300_K_by_Slack's_formula_in_W/(m_K)": null}, "structure": {"cell": {"a": 3.892}, "sites": [["Hf", "1a", 0, 0, 0], ["Rh", "3c", 0, 0.5, 0.5]], "relaxed_in": "revPBE+D3", "starting_structure": "a measured one from the Crystallography Open Database"}, "notes_on_the_results": {"notes": ["Sound, from the elastic constants by the DFT code's revPBE+D3: in a polycrystal 5.54 km/s lengthwise and 3.12 in shear, from a bulk modulus of 244 GPa, a shear modulus of 133 GPa and a density of 13.72 g/cm³. Its acoustic impedance is 76.0 MRayl.", "The three waves' speeds in km/s are 5.13, 3.58 and 3.58 along a. Over all directions they range from 2.53 to 5.90.", "Debye temperature: 417 K, from a mean speed of 3.44 km/s, which is over the single crystal's directions and weights the slowest waves most.", "Cahill's model gives 0.96 W/(m K) at 300 K for the conductivity that its lattice would have as a glass, which is roughly the least that it could have.", "In revPBE+D3 it is a metal, whose electrons carry and scatter heat, so Slack's estimate is left out."]}, "run_times": {"this_calculation": ["revPBE+D3 relaxation in a fixed cell for the elastic constants, 2 runs (4 atoms, 19×19×19 k-mesh, 1 step): 13 s each on 16 vCPUs (Intel Xeon)."]}}